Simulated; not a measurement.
{"formula": "Fe5Co", "space_group": "P-3m1", "property": "Bader charges", "method": {"name": "r²SCAN, with Bader's analysis of the density", "program": "our DFT code", "known_error": "In our tests on over 100 crystals, our DFT code's and VASP's mean charges of an element differed by 0.01 e in the median, and by about 0.3 e at most, in perchlorates, where our DFT code's match a calculation with all the electrons."}, "notes": ["Sites are numbered by element in the order of the structure's list, and are given only where an element's atoms differ by 0.05 e or more.", "A Bader charge is not an oxidation state: in a salt it's usually smaller, and in an alloy it also counts how the atoms share the space.", "Our own script averages the atoms' charges, and gives any maximum of the density on a bond between two like atoms of a non-metal or metalloid to those atoms.", "Electrons between the atoms, as in an electride, count as an atom's unless the density has a maximum there.", "The remaining notes are on the crystal's structure and ground state.", "r²SCAN puts the magnetic metals Cr, Fe and Co too low in energy beside many of their compounds, so one that has been made can seem unstable, most of all where that element is among its competing phases.", "r²SCAN can give a metal moments that are too large, or that the real one lacks, and can choose the wrong order."], "caution": "The crystal's structure or ground state is in some doubt; see the notes after the results.", "values": {"mean_charges_e": {"Fe": 0.05, "Co": -0.27}, "charges_of_unlike_sites_e": {"Fe1": 0.07, "Fe2": 0.0, "Fe3": 0.1}, "mean_basin_volumes_Å3": {"Fe": 11.4, "Co": 12.1}}, "structure": {"cell": {"a": 4.032, "c": 4.921}, "sites": [["Fe", "1a", 0, 0, 0], ["Fe", "2d", "1/3", "2/3", 0.1607], ["Fe", "2d", "1/3", "2/3", 0.6619], ["Co", "1b", 0, 0, 0.5]], "relaxed_in": "r²SCAN", "starting_structure": "a calculated one from the Alexandria database"}, "ground_state": {"method": "r²SCAN", "program": "our DFT code", "energy_above_hull_meV_per_atom": 12, "magnetic_order": "ferromagnetic"}, "notes_on_the_results": {"notes": ["The remaining notes are on the crystal's structure and ground state.", "Another structure of this formula, one from Alexandria in space group Cmmm, lies 7 meV per atom below the crystal."]}, "run_times": {"this_property": ["Our DFT code, r²SCAN single point with Bader charges (6 atoms, 1,152 k-points, spin-polarised): 68 s on 4 vCPUs (AMD EPYC)."]}}